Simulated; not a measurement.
{"formula": "CaPd3P2", "space_group": "C2/m", "property": "Bader charges", "method": {"name": "r²SCAN, with Bader's analysis of the density", "program": "our DFT code", "known_error": "In our tests on over 100 crystals, our DFT code's and VASP's mean charges of an element differed by 0.01 e in the median, and by about 0.3 e at most, in perchlorates, where our DFT code's match a calculation with all the electrons."}, "notes": ["Sites are numbered by element in the order of the structure's list, and are given only where an element's atoms differ by 0.05 e or more.", "A Bader charge is not an oxidation state: in a salt it's usually smaller, and in an alloy it also counts how the atoms share the space.", "Our own script averages the atoms' charges, and gives any maximum of the density on a bond between two like atoms of a non-metal or metalloid to those atoms.", "Electrons between the atoms, as in an electride, count as an atom's unless the density has a maximum there."], "structure": {"cell": {"a": 15.007, "b": 4.021, "c": 7.292, "beta": 115.08}, "sites": [["Ca", "4i", 0.1573, 0, 0.0678], ["Pd", "4i", 0.0461, 0, 0.3531], ["Pd", "4i", 0.3162, 0, 0.5879], ["Pd", "4i", 0.4009, 0, 0.3059], ["P", "4i", 0.1863, 0, 0.6879], ["P", "4i", 0.4836, 0, 0.8413]], "relaxed_in": "r²SCAN", "starting_structure": "a guess, made by putting other elements into a known structure and scaling its cell"}, "values": {"mean_charges_e": {"Ca": 1.44, "Pd": -0.2, "P": -0.42}, "charges_of_unlike_sites_e": {"Pd1": -0.15, "Pd2": -0.19, "Pd3": -0.26, "P1": -0.5, "P2": -0.34}, "mean_basin_volumes_Å3": {"Ca": 13.1, "Pd": 17.1, "P": 17.6}}, "ground_state": {"method": "r²SCAN", "program": "our DFT code", "energy_above_hull_meV_per_atom": 31, "magnetic_order": "none"}, "notes_on_the_results": {"notes": ["The remaining notes are on the crystal's structure and ground state.", "Another structure of this formula, one from Alexandria in space group C2/m too but with its atoms arranged differently, lies 19 meV per atom below the crystal."]}, "run_times": {"this_property": ["Our DFT code, r²SCAN single point with Bader charges (12 atoms, 480 k-points): 23 s on 16 vCPUs (Intel Xeon)."]}}